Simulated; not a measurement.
{"formula": "SrS3O9", "space_group": "P2_1", "property": "effective masses", "method": {"name": "r²SCAN without spin–orbit coupling or phonons, as the bare bands' conductivity masses, averaged over each edge's carriers at 300 K", "program": "The DFT code and BoltzTraP2 26.3.1"}, "notes": ["A carrier's mass is the harmonic mean over directions.", "The distance to the next band is the least at one k-point, among the states within 0.1 eV of the edge.", "A density-of-states mass gives the effective density of states at 300 K, and can lie under the conductivity mass where a band isn't parabolic.", "Coordinates of k are in the reciprocal axes of the conventional cell.", "The remaining notes are on the crystal's structure and ground state.", "The gap in r²SCAN is typically 20 to 30% too narrow, by our tests."], "caution": "Some of these results are doubtful; see the notes after them.", "structure": {"cell": {"a": 7.148, "b": 7.63, "c": 8.639, "beta": 125.76}, "sites": [["Sr", "2a", 0.072, 0, 0.3409], ["S", "2a", 0.055, 1.0012, 0.7429], ["S", "2a", 0.3063, 0.3975, 0.2221], ["S", "2a", 0.4626, 0.8457, 0.178], ["O", "2a", 0.0729, 0.8232, 0.6951], ["O", "2a", 0.2013, 0.5246, 0.3095], ["O", "2a", 0.1754, 0.4395, 1.0213], ["O", "2a", 0.0475, 0.1339, 0.6187], ["O", "2a", 0.2781, 0.2213, 0.2657], ["O", "2a", 0.2167, 1.0451, 0.9436], ["O", "2a", 0.3544, 0.854, 0.2761], ["O", "2a", 0.335, 0.4553, 0.7405], ["O", "2a", 0.5417, 0.46, 0.332]], "relaxed_in": "r²SCAN", "starting_structure": "a calculated one from the Alexandria database"}, "values": {"electron_mass_mₑ": 25, "electron_masses_by_direction_mₑ": {"at 8° from the normal to the ab plane": 19, "at 8° from a": 22, "along b": 48}, "electron_density_of_states_mass_mₑ": 17, "effective_density_of_conduction_states_at_300_K_per_cm3": 1.8e+21, "conduction_bottom_at": "zone-boundary point k = (0.5, 0, −0.5)", "distance_to_the_next_conduction_band_eV": 0.0, "hole_mass_mₑ": 12, "hole_masses_by_direction_mₑ": {"at 14° from the normal to the ab plane": 8.6, "along b": 13, "at 14° from a": 18}, "hole_density_of_states_mass_mₑ": 8.3, "effective_density_of_valence_states_at_300_K_per_cm3": 6e+20, "valence_top_at": "zone-boundary point k = (0, 0, 0.5)", "distance_to_the_next_valence_band_eV": 0.0}, "ground_state": {"method": "r²SCAN", "program": "dft", "energy_above_hull_meV_per_atom": 21, "magnetic_order": "none"}, "notes_on_the_results": {"notes": ["The remaining notes are on the crystal's structure and ground state.", "The crystal's relaxation moved far from the starting structure."], "on_the_method": {"known_error": "We have no test on bands as narrow as its electrons' and holes', whose masses depend strongly on the functional, and whose real carriers often hop as small polarons."}}, "run_times": {"this_property": ["r²SCAN single point with band energies, 4 runs (26 atoms, 30 k-points): from 20 s (bands at 50 k-points) to 55 s (bands at 320 k-points) on 16 vCPUs (AMD EPYC), summing to 2.6 min.", "r²SCAN single point with band energies (26 atoms, 30 k-points, bands at 1 k-point): 22 s on 4 vCPUs (AMD EPYC).", "BoltzTraP2, band interpolation and Boltzmann transport (26 atoms, 7 bands, 163 irreducible k-points): 5 s on 4 vCPUs (AMD EPYC).", "Together these used 44 vCPU-minutes."]}}